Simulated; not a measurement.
{"formula": "LiAgBa2Br6", "space_group": "P2_1/c", "property": "spin–orbit splittings at the band edges", "method": {"name": "r²SCAN with spin–orbit coupling", "program": "dft", "known_error": "In our tests on 11 semiconductors with no atom heavier than tellurium, r²SCAN's split-off energies were typically 5% under the measured ones (in Carrier and Wei, arXiv:cond-mat/0403409), while its gaps are usually too narrow, and its spin splittings have had only one test against measurement (Sakano et al., arXiv:1205.3005)."}, "notes": ["The bands, and so the gap, were made self-consistent with spin–orbit coupling, with no atom moved.", "The crystal has an inversion, which with time reversal keeps every level twofold, so no band's spins are split.", "The remaining notes are on the crystal's structure and ground state.", "r²SCAN+rVV10 puts Cu's and Ag's filled d levels too high, so such a compound's gap is typically 1 to 2 eV too narrow, and can close."], "values": {"r²SCAN_gap_without_the_coupling_eV": 3.78, "r²SCAN_gap_with_the_coupling_eV": 3.76, "valence_top_at": "Γ", "conduction_bottom_at": "Γ", "valence_spin_splitting_meV": 0, "valence_spin_splitting_coefficient_α_eV_Å": 0, "conduction_spin_splitting_meV": 0, "conduction_spin_splitting_coefficient_α_eV_Å": 0}, "structure": {"cell": {"a": 6.992, "b": 8.223, "c": 12.356, "beta": 123.69}, "sites": [["Li", "2a", 0, 0, 0], ["Ag", "2d", 0.5, 0, 0.5], ["Ba", "4e", 0.2953, 0.1091, 0.7491], ["Br", "4e", 0.1375, 0.0201, 0.244], ["Br", "4e", 0.214, 0.6884, 0.0527], ["Br", "4e", 0.3767, 0.1747, 0.0503]], "relaxed_in": "r²SCAN+rVV10", "starting_structure": "a calculated one from the Alexandria database"}, "ground_state": {"method": "r²SCAN+rVV10", "program": "dft", "energy_above_hull_meV_per_atom": 11, "magnetic_order": "none"}, "notes_on_the_results": {"notes": ["Without the coupling, neither edge is a threefold level that lies clear of the other bands, so no split-off energy is given."]}, "run_times": {"this_property": ["r²SCAN single point (20 atoms, 24 k-points): 15 s on 4 vCPUs (Intel Xeon).", "r²SCAN single point (20 atoms, 72 k-points): 16 s on 16 vCPUs (Intel Xeon).", "r²SCAN single point with band energies, 2 runs (20 atoms, 24 k-points): 11 s (bands at 20 k-points) and 21 s (bands at 53 k-points) on 16 vCPUs (Intel Xeon).", "r²SCAN+SOC single point with band energies (20 atoms, 24 k-points, with a search for the band edges over many further k-points): 1.9 min on 16 vCPUs (Intel Xeon).", "Together these used 44 vCPU-minutes."]}}